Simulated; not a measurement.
{"formula": "PtAu3Ga2", "space_group": "Cmc2_1", "property": "plasma frequency and Fermi velocity", "method": {"name": "r²SCAN", "program": "The DFT code and BoltzTraP2 26.3.1", "known_error": "In our tests on 28 metals, its plasma frequencies missed the measured ones by 13% in the median and were mostly too high, most of all in the magnets Fe and FeSn, at 1.7 and 2.6 times the measured."}, "notes": ["BoltzTraP2 interpolated the bands from 465 irreducible k-points. The sums over the Fermi surface are at 300 K, without spin–orbit coupling. The plasma frequency is Drude's, unscreened. All electrons are taken to have one mean free path λ, which isn't calculated. Correlations that make electrons heavier are left out."], "values": {"plasma_frequency_eV": 5.01, "rms_fermi_velocity_1e5_m_per_s": 7.84, "resistivity_times_mean_free_path_1e-16_ohm_m2": 16.3, "lowest_plasma_frequency_eV": 4.62, "highest_plasma_frequency_eV": 5.38, "resistivity_times_mean_free_path_along_best_axis_1e-16_ohm_m2": 14.6, "resistivity_times_mean_free_path_along_worst_axis_1e-16_ohm_m2": 18.5}, "structure": {"cell": {"a": 3.492, "b": 17.607, "c": 6.605}, "sites": [["Pt", "4a", 0, 0.172, 0], ["Au", "4a", 0, 0.0857, 0.3762], ["Au", "4a", 0, 0.3266, 0.1347], ["Au", "4a", 0, 0.4626, 0.5613], ["Ga", "4a", 0, 0.0604, 0.7588], ["Ga", "4a", 0, 0.2843, 0.7497]], "relaxed_in": "r²SCAN", "starting_structure": "a calculated one, made by putting other elements into a structure from the Materials Project or the Crystallography Open Database and relaxing it with the learned potential PET-OMat"}, "ground_state": {"method": "r²SCAN", "program": "dft", "energy_above_hull_meV_per_atom": 60, "magnetic_order": "none"}, "notes_on_the_results": {"notes": ["The plasma frequency is 5.38 eV along c, 4.99 along a and 4.62 along b, with a root mean square of 5.01. On their own k-mesh, these sums have 0.26 states per eV and atom at the Fermi level.", "The resistivity times λ is 14.6 × 10⁻¹⁶ Ω m² along c, 16.3 along a and 18.5 along b, with a harmonic mean of 16.3."]}, "run_times": {"this_property": ["r²SCAN single point with band energies, 5 runs (12 atoms, 240 k-points): from 12 s (bands at 80 k-points) to 40 s (bands at 465 k-points) on 16 vCPUs, summing to 2.6 min.", "BoltzTraP2, band interpolation and Boltzmann transport, 3 runs (12 atoms, 5 bands): from 7 s (80 irreducible k-points) to 8 s (465 irreducible k-points) on 4 vCPUs (Intel Xeon), summing to 23 s.", "Together these used 43 vCPU-minutes."]}}